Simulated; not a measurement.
{"material": "Sn(100) on C(110) (diamond structure)", "family": "metal films on covalent crystals", "design": {"metal": "Sn(100)", "substrate": "diamond(110)"}, "interface": "Sn(100) on C(110) (diamond structure)", "metal_structure": "β-tin", "model": "A clean film on a clean face, at 0 K. It is strained to a common cell with at least six of its atoms to a layer, and never to a smaller one or a multiple of that, even where the two lattices match, so it usually meets the face at many different sites. The work of adhesion is the work to part them, or twice the metal's surface energy if that is less. The contact angle follows from it by the Young–Dupré equation.", "method": "r²SCAN+rVV10 with PAW at 450 eV, in the DFT code. The learned potential PET-MAD searched for the face's reconstruction and the film's placing, and DFT relaxed the lowest that it found, with the ceramic's lower half held and the film's outer layers rigid. There is no dipole correction. Each material's crystal and surface energy, and an insulator's band edges, were calculated once beforehand, and aren't among this design's timed runs.", "check_against_measurements": {"summary": "This method failed its check. The work of adhesion was compared with published wetting, mostly read at second hand. Nearly all is of liquid drops, whose works were divided by 0.78, the median ratio of the liquids' measured tensions to the calculated surface energies. On 27 pairs, changes were 0.65 J/m² off, where 0.45 was allowed and predicting none gives 0.61, and the values were 0.7 J/m² too high on average, perhaps because the measured faces were oxidised. Changes of metal on one crystal were 0.44 off, against 0.70, and changes of crystal 0.92, against 0.36. The angle was not scored, and the height and the barrier are unchecked. Only six of the listed crystals were compared, and no film of Sb, Bi or a compound.", "properties": {}}, "work_of_adhesion_J_per_m2": 1.19, "work_to_part_J_per_m2": 2.11, "work_to_part_before_sides_relax_J_per_m2": 3.4, "work_to_part_by_PET_MAD_J_per_m2": 1.89, "given_back_as_sides_relax_J_per_m2": {"film": 0.4, "ceramic": 0.89}, "contact_angle_degrees": 0, "metal_surface_energy_J_per_m2": 0.59, "ceramic_surface_energy_mean_of_both_faces_J_per_m2": 5.98, "first_layer_above_highest_ceramic_atom_angstrom": 1.99, "first_layer_to_nearest_ceramic_atom": {"Sn–C": {"least_angstrom": 2.28, "mean_angstrom": 2.35, "film_atoms": 8, "film_atoms_near_the_least": 8, "near_means_within_angstrom": 0.35}}, "in_the_top_angstrom_of_a_cell_of_the_bare_face": "4 C", "area_angstrom2": 71.6, "film_principal_strains": [0.0288, -0.0598], "angle_as_laid_between_film_shortest_in_plane_bond_and_face_shortest_repeat_degrees": 25.2, "k_mesh": [4, 2, 1], "electron_barrier_with_HSE06_edges_eV": 4.05, "ceramic_HSE06_gap_on_its_mesh_eV": 5.34, "barrier_range_over_the_middle_atoms_eV": 0.26, "barrier_definition": "The bulk's HSE06 conduction edge, lined up on the electrostatic potential at the slab's middle atoms, less the slab's r²SCAN+rVV10 Fermi level. The range is the span of those atoms' line-ups. That span is between single sites of a thin, relaxed slab, and isn't the mean's error. In 173 test designs the innermost atoms alone moved the mean by at most about 0.25 eV.", "bulk_HSE06_and_r2SCAN_edges_seconds_on_16_CPUs": 7, "structure_relaxed_by_PET_MAD": {"cell_angstrom": [[5.032, 3.558, 0.0], [-5.032, 10.674, 0.0], [0.0, 0.0, 29.532]], "elements": ["C", "C", "C", "C", "C", "C", "C", "C", "C", "C", "C", "C", "C", "C", "C", "C", "C", "C", "C", "C", "C", "C", "C", "C", "C", "C", "C", "C", "C", "C", "C", "C", "C", "C", "C", "C", "C", "C", "C", "C", "C", "C", "C", "C", "C", "C", "C", "C", "C", "C", "C", "C", "C", "C", "C", "C", "C", "C", "C", "C", "C", "C", "C", "C", "C", "C", "C", "C", "C", "C", "C", "C", "C", "C", "C", "C", "C", "C", "C", "C", "C", "C", "C", "C", "C", "C", "C", "C", "C", "C", "C", "C", "C", "C", "C", "C", "C", "C", "C", "C", "C", "C", "C", "C", "C", "C", "C", "C", "C", "C", "C", "C", "Sn", "Sn", "Sn", "Sn", "Sn", "Sn", "Sn", "Sn", "Sn", "Sn", "Sn", "Sn", "Sn", "Sn", "Sn", "Sn", "Sn", "Sn", "Sn", "Sn", "Sn", "Sn", "Sn", "Sn", "Sn", "Sn", "Sn", "Sn", "Sn", "Sn", "Sn", "Sn"], "positions_angstrom": [[3.774, 2.775, 5.503], [-1.258, 2.775, 5.503], [-1.258, 6.333, 5.503], [-1.258, 9.891, 5.503], [1.258, 2.775, 5.503], [1.258, 6.333, 5.503], [1.258, 9.891, 5.503], [-3.774, 9.891, 5.503], [-2.516, 10.569, 5.5], [2.516, 3.453, 5.5], [2.516, 7.011, 5.5], [-2.516, 7.011, 5.5], [0.0, 14.127, 5.5], [0.0, 3.453, 5.5], [0.0, 7.011, 5.5], [0.0, 10.569, 5.5], [0.0, 0.923, 6.558], [0.0, 4.481, 6.558], [0.0, 8.039, 6.558], [0.0, 11.598, 6.558], [-2.516, 11.598, 6.558], [2.516, 4.481, 6.558], [2.516, 8.039, 6.558], [-2.516, 8.039, 6.558], [-1.258, 12.419, 6.558], [3.774, 5.303, 6.558], [-1.258, 5.303, 6.558], [-1.258, 8.861, 6.558], [1.258, 1.745, 6.558], [1.258, 5.303, 6.558], [1.258, 8.861, 6.558], [-3.774, 8.861, 6.558], [3.774, 2.672, 7.852], [-1.258, 2.672, 7.852], [-1.258, 6.23, 7.852], [-1.258, 9.788, 7.852], [1.258, 2.672, 7.852], [1.258, 6.23, 7.852], [1.258, 9.788, 7.852], [-3.774, 9.788, 7.852], [-2.516, 10.671, 7.852], [2.516, 3.555, 7.852], [2.516, 7.113, 7.852], [-2.516, 7.113, 7.852], [0.0, 14.229, 7.852], [0.0, 3.555, 7.852], [0.0, 7.113, 7.852], [0.0, 10.671, 7.852], [0.0, 0.89, 9.108], [0.0, 4.448, 9.108], [-0.0, 8.006, 9.108], [-0.0, 11.564, 9.108], [-2.516, 11.564, 9.108], [2.516, 4.448, 9.108], [2.516, 8.006, 9.108], [-2.516, 8.006, 9.108], [1.258, 1.779, 9.108], [1.258, 5.337, 9.108], [1.258, 8.895, 9.108], [-3.774, 8.895, 9.108], [-1.258, 12.453, 9.108], [3.774, 5.337, 9.108], [-1.258, 5.337, 9.108], [-1.258, 8.895, 9.108], [3.772, 2.666, 10.369], [-1.259, 2.668, 10.369], [-1.252, 6.233, 10.385], [-1.253, 9.787, 10.379], [1.252, 2.664, 10.372], [1.254, 6.225, 10.361], [1.26, 9.793, 10.359], [-3.775, 9.789, 10.37], [-2.514, 10.671, 10.37], [2.514, 3.55, 10.36], [2.52, 7.117, 10.36], [-2.511, 7.122, 10.371], [-0.005, 14.23, 10.378], [-0.007, 3.553, 10.384], [0.001, 7.115, 10.369], [0.002, 10.678, 10.368], [-0.016, 0.892, 11.664], [-0.008, 4.455, 11.677], [0.017, 8.019, 11.638], [0.006, 11.578, 11.638], [-2.517, 11.558, 11.635], [2.506, 4.447, 11.597], [2.519, 8.036, 11.612], [-2.511, 8.036, 11.649], [1.252, 1.748, 11.653], [1.253, 5.306, 11.613], [1.266, 8.894, 11.595], [-3.771, 8.905, 11.631], [-1.264, 12.442, 11.638], [3.757, 5.323, 11.639], [-1.253, 5.334, 11.678], [-1.242, 8.891, 11.664], [3.738, 2.701, 12.864], [-1.301, 2.722, 12.85], [-1.25, 6.332, 12.921], [-1.235, 9.829, 12.905], [1.25, 2.704, 12.821], [1.28, 6.231, 12.799], [1.284, 9.804, 12.822], [-3.779, 9.82, 12.876], [-2.503, 10.642, 12.878], [2.486, 3.533, 12.83], [2.492, 7.109, 12.797], [-2.517, 7.089, 12.83], [-0.02, 14.189, 12.907], [-0.012, 3.457, 12.917], [0.041, 7.062, 12.853], [0.036, 10.639, 12.857], [1.016, 11.885, 14.56], [3.778, 12.609, 15.146], [0.106, 17.955, 15.38], [2.39, 19.3, 14.463], [3.658, 9.668, 15.386], [6.431, 11.828, 14.457], [2.878, 15.662, 14.594], [0.067, 15.037, 15.093], [1.954, 8.533, 18.151], [4.561, 10.314, 18.255], [0.544, 14.592, 18.146], [3.05, 16.327, 17.917], [0.743, 11.302, 17.995], [3.245, 13.033, 18.172], [-0.753, 17.317, 18.259], [1.854, 19.098, 18.149], [1.274, 11.59, 21.099], [3.79, 13.368, 21.099], [0.016, 17.816, 21.099], [2.532, 19.595, 21.099], [3.79, 9.81, 21.099], [6.306, 11.59, 21.099], [2.532, 16.037, 21.099], [0.016, 14.258, 21.099], [1.903, 8.476, 24.032], [4.419, 10.255, 24.032], [0.645, 14.703, 24.032], [3.161, 16.482, 24.032], [0.645, 11.145, 24.032], [3.161, 12.924, 24.032], [-0.613, 17.371, 24.032], [1.903, 19.15, 24.032]]}, "structure_relaxed_by_DFT": {"cell_angstrom": [[5.032, 3.558, 0.0], [-5.032, 10.674, 0.0], [0.0, 0.0, 29.532]], "elements": ["C", "C", "C", "C", "C", "C", "C", "C", "C", "C", "C", "C", "C", "C", "C", "C", "C", "C", "C", "C", "C", "C", "C", "C", "C", "C", "C", "C", "C", "C", "C", "C", "C", "C", "C", "C", "C", "C", "C", "C", "C", "C", "C", "C", "C", "C", "C", "C", "C", "C", "C", "C", "C", "C", "C", "C", "C", "C", "C", "C", "C", "C", "C", "C", "C", "C", "C", "C", "C", "C", "C", "C", "C", "C", "C", "C", "C", "C", "C", "C", "C", "C", "C", "C", "C", "C", "C", "C", "C", "C", "C", "C", "C", "C", "C", "C", "C", "C", "C", "C", "C", "C", "C", "C", "C", "C", "C", "C", "C", "C", "C", "C", "Sn", "Sn", "Sn", "Sn", "Sn", "Sn", "Sn", "Sn", "Sn", "Sn", "Sn", "Sn", "Sn", "Sn", "Sn", "Sn", "Sn", "Sn", "Sn", "Sn", "Sn", "Sn", "Sn", "Sn", "Sn", "Sn", "Sn", "Sn", "Sn", "Sn", "Sn", "Sn"], "positions_angstrom": [[3.774, 2.775, 5.503], [-1.258, 2.775, 5.503], [-1.258, 6.333, 5.503], [-1.258, 9.891, 5.503], [1.258, 2.775, 5.503], [1.258, 6.333, 5.503], [1.258, 9.891, 5.503], [-3.774, 9.891, 5.503], [-2.516, 10.569, 5.5], [2.516, 3.453, 5.5], [2.516, 7.011, 5.5], [-2.516, 7.011, 5.5], [0.0, 14.127, 5.5], [0.0, 3.453, 5.5], [0.0, 7.011, 5.5], [0.0, 10.569, 5.5], [0.0, 0.923, 6.558], [0.0, 4.481, 6.558], [0.0, 8.039, 6.558], [0.0, 11.598, 6.558], [-2.516, 11.598, 6.558], [2.516, 4.481, 6.558], [2.516, 8.039, 6.558], [-2.516, 8.039, 6.558], [-1.258, 12.419, 6.558], [3.774, 5.303, 6.558], [-1.258, 5.303, 6.558], [-1.258, 8.861, 6.558], [1.258, 1.745, 6.558], [1.258, 5.303, 6.558], [1.258, 8.861, 6.558], [-3.774, 8.861, 6.558], [3.774, 2.672, 7.852], [-1.258, 2.672, 7.852], [-1.258, 6.23, 7.852], [-1.258, 9.788, 7.852], [1.258, 2.672, 7.852], [1.258, 6.23, 7.852], [1.258, 9.788, 7.852], [-3.774, 9.788, 7.852], [-2.516, 10.671, 7.852], [2.516, 3.555, 7.852], [2.516, 7.113, 7.852], [-2.516, 7.113, 7.852], [0.0, 14.229, 7.852], [0.0, 3.555, 7.852], [0.0, 7.113, 7.852], [0.0, 10.671, 7.852], [0.0, 0.89, 9.108], [0.0, 4.448, 9.108], [0.0, 8.006, 9.108], [0.0, 11.564, 9.108], [-2.516, 11.564, 9.108], [2.516, 4.448, 9.108], [2.516, 8.006, 9.108], [-2.516, 8.006, 9.108], [1.258, 1.779, 9.108], [1.258, 5.337, 9.108], [1.258, 8.895, 9.108], [-3.774, 8.895, 9.108], [-1.258, 12.453, 9.108], [3.774, 5.337, 9.108], [-1.258, 5.337, 9.108], [-1.258, 8.895, 9.108], [3.772, 2.665, 10.367], [-1.259, 2.669, 10.368], [-1.253, 6.236, 10.384], [-1.254, 9.789, 10.379], [1.252, 2.667, 10.369], [1.253, 6.228, 10.36], [1.26, 9.795, 10.356], [-3.774, 9.791, 10.369], [-2.515, 10.669, 10.37], [2.513, 3.547, 10.359], [2.522, 7.115, 10.359], [-2.511, 7.12, 10.37], [-0.005, 14.228, 10.378], [-0.006, 3.551, 10.384], [-0.0, 7.114, 10.369], [0.002, 10.677, 10.366], [-0.014, 0.887, 11.664], [-0.006, 4.457, 11.67], [0.017, 8.021, 11.636], [0.007, 11.576, 11.633], [-2.519, 11.56, 11.633], [2.508, 4.451, 11.596], [2.52, 8.032, 11.607], [-2.513, 8.034, 11.643], [1.253, 1.746, 11.647], [1.254, 5.311, 11.61], [1.265, 8.889, 11.592], [-3.769, 8.902, 11.63], [-1.262, 12.442, 11.634], [3.756, 5.321, 11.637], [-1.255, 5.334, 11.674], [-1.244, 8.893, 11.666], [3.745, 2.695, 12.857], [-1.296, 2.728, 12.831], [-1.251, 6.335, 12.898], [-1.238, 9.845, 12.897], [1.253, 2.721, 12.797], [1.272, 6.234, 12.798], [1.281, 9.793, 12.806], [-3.771, 9.818, 12.876], [-2.511, 10.646, 12.873], [2.49, 3.537, 12.822], [2.504, 7.111, 12.79], [-2.525, 7.085, 12.826], [-0.016, 14.173, 12.9], [-0.01, 3.457, 12.892], [0.037, 7.056, 12.834], [0.032, 10.637, 12.847], [1.074, 11.803, 14.556], [3.804, 12.755, 15.168], [0.022, 17.868, 15.342], [2.386, 19.319, 14.488], [3.797, 9.748, 15.336], [6.463, 11.816, 14.491], [2.871, 15.727, 14.614], [0.075, 14.922, 15.104], [2.062, 8.615, 18.117], [4.664, 10.365, 18.202], [0.579, 14.587, 18.084], [3.102, 16.302, 17.97], [0.727, 11.308, 17.955], [3.253, 13.013, 18.122], [-0.817, 17.247, 18.204], [1.788, 18.999, 18.118], [1.275, 11.59, 21.078], [3.791, 13.369, 21.078], [0.017, 17.817, 21.078], [2.533, 19.596, 21.078], [3.791, 9.811, 21.078], [6.307, 11.59, 21.078], [2.533, 16.038, 21.078], [0.017, 14.259, 21.078], [1.904, 8.477, 24.011], [4.42, 10.256, 24.011], [0.646, 14.704, 24.011], [3.162, 16.483, 24.011], [0.646, 11.146, 24.011], [3.162, 12.925, 24.011], [-0.612, 17.372, 24.011], [1.904, 19.151, 24.011]]}, "work_of_adhesion_is_capped": "The calculated work to part is larger than the metal's own work of cohesion, so the work of adhesion is the latter. The work to part is the interface's, and a margin of under about 0.1 J/m² doesn't settle which would break first.", "run_times": ["search of a film's placings with PET-MAD (144 atoms): 215 s on 16 vCPUs (AMD EPYC).", "r²SCAN+rVV10 relaxation of a slab, 5 runs (32 to 144 atoms): 43 to 466 s each on 16 vCPUs (AMD EPYC, Intel Xeon).", "r²SCAN+rVV10 levels of a slab (144 atoms): 54 s on 16 vCPUs (Intel Xeon)."]}